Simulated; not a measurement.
{"formula": "K2Cr3As3", "space_group": "Amm2", "property": "plasma frequency and Fermi velocity", "method": {"name": "r²SCAN", "program": "The DFT code and BoltzTraP2 26.3.1", "known_error": "In our tests on 28 metals, its plasma frequencies missed the measured ones by 13% in the median and were mostly too high, most of all in the magnets Fe and FeSn, at 1.7 and 2.6 times the measured."}, "notes": ["BoltzTraP2 interpolated the bands from 258 irreducible k-points. The sums over the Fermi surface are at 300 K, without spin–orbit coupling. The plasma frequency is Drude's, unscreened. All electrons are taken to have one mean free path λ, which isn't calculated. Correlations that make electrons heavier are left out.", "These are the figures of the magnetic order that is given, and can change much with that order.", "The remaining notes are on the crystal's structure and ground state.", "r²SCAN can give a metal moments that are too large, or that the real one lacks, and can choose the wrong order.", "r²SCAN's large moments on Cr made several metals' volumes over 5% too large in our tests."], "caution": "Some of these results are doubtful; see the notes after them.", "values": {"plasma_frequency_eV": 1.44, "rms_fermi_velocity_1e5_m_per_s": 3.06, "resistivity_times_mean_free_path_1e-16_ohm_m2": 75.6, "lowest_plasma_frequency_eV": 0.23, "highest_plasma_frequency_eV": 2.33, "resistivity_times_mean_free_path_along_best_axis_1e-16_ohm_m2": 31.4, "resistivity_times_mean_free_path_along_worst_axis_1e-16_ohm_m2": null, "spin_polarisation_of_current_percent": -35}, "structure": {"cell": {"a": 4.369, "b": 10.157, "c": 17.305}, "sites": [["K", "2a", 0, 0, 0], ["K", "2b", 0.5, 0, 0.2108], ["K", "4d", 0, 0.1923, 0.806], ["Cr", "2a", 0, 0, 0.6234], ["Cr", "2b", 0.5, 0, 0.4551], ["Cr", "4d", 0, 0.1469, 0.4903], ["Cr", "4e", 0.5, 0.1508, 0.5922], ["As", "2a", 0, 0, 0.3722], ["As", "2b", 0.5, 0, 0.708], ["As", "4d", 0, 0.2433, 0.122], ["As", "4e", 0.5, 0.2456, 0.958]], "relaxed_in": "r²SCAN", "starting_structure": "a calculated one from the Materials Cloud three-dimensional crystals database, as copied in the data set Massive Atomic Diversity"}, "ground_state": {"method": "r²SCAN", "program": "dft", "energy_above_hull_meV_per_atom": 0, "magnetic_order": "ferrimagnetic"}, "notes_on_the_results": {"notes": ["The plasma frequency is 2.33 eV along a, 0.87 along b and 0.23 along c, with a root mean square of 1.44.", "The resistivity times λ is 31.4 × 10⁻¹⁶ Ω m² along a, 137 along b and 1800 along c, with a harmonic mean of 75.6. A product of over 999 isn't given as a value, since it is only rough, and the k-mesh's noise can make it far too low.", "The mean plasma frequency is 0.82 eV for the majority spin and 1.19 eV for the minority spin, which add in squares. In these sums the two spins have 0.08 and 0.12 states per eV and atom, with root-mean-square velocities of 2.72 and 3.27 × 10⁵ m/s. With one relaxation time, the current's spin polarisation is 35%, in favour of the minority spin.", "In this method it has few carriers, whose number rests on a slight overlap of the bands, so these figures are only rough.", "The remaining notes are on the crystal's structure and ground state.", "The crystal's relaxation began in space group P-6m2 with 16 atoms in the primitive cell, and didn't keep that symmetry.", "Learned potentials relaxed some other structures of this formula and put them higher, and DFT didn't calculate them, so one may still be lower.", "A non-collinear magnetic order, of which none was calculated, is likely to be lower."]}, "run_times": {"this_property": ["r²SCAN single point with band energies, 5 runs (16 atoms, 275 k-points, spin-polarised): from 82 s (bands at 42 k-points) to 2.8 min (bands at 320 k-points) on 16 vCPUs (AMD EPYC), summing to 10 min.", "BoltzTraP2, band interpolation and Boltzmann transport, 3 runs (16 atoms, 13 bands): from 3 s (100 irreducible k-points) to 4 s (42 irreducible k-points) on 4 vCPUs (AMD EPYC), summing to 10 s.", "Together these used 2.7 vCPU-hours."]}}